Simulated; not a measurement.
{"formula": "Sr2ScO3F", "space_group": "P4/nmm", "property": "Seebeck coefficient against doping and temperature", "of": {"carriers": "holes"}, "method": {"name": "Boltzmann equation at a constant relaxation time, on HSE06's bands with spin–orbit coupling, as our own script fitted them to its levels and r²SCAN's", "program": "The DFT code and BoltzTraP2 26.3.1", "known_error": "In our only tests with gaps over 1 eV in r²SCAN, on three oxides and TiCoSb, whose gaps reach 2.2 eV, it fell short of all 14 measured coefficients, typically by a third. Our checks add no k-points between the lines that a note describes, so a value can occasionally be off by several times what they show, above all where many bands cross near an edge, as in a supercell."}, "notes": ["Each mass is that of one parabolic band with as many holes and the same conductivity or Seebeck coefficient.", "While one sign of carrier conducts, the coefficient depends on how the relaxation time changes with energy, and not on its length. The second set of values has scattering in proportion to the density of states, which in doped crystals missed measurements by more, nearly always falling short, and sometimes had the wrong sign.", "Doping only moves the Fermi level in the static crystal's bands, which is crude at 10²¹ per cm³. Phonon drag and polarons are left out, and whether the crystal can be so doped or so heated isn't calculated.", "The remaining notes are on the crystal's structure and ground state.", "The gap in r²SCAN is typically 20 to 30% too narrow, by our tests."], "caution": "Some of these results are doubtful; see the notes after them.", "values": {"net_doping_per_cm3": [1e+18, 1e+19, 1e+20, 1e+21], "seebeck_coefficient_microvolt_per_K": {"300 K": [619, 420, 222, 49], "600 K": [687, 488, 291, 119], "900 K": [751, 553, 356, 182]}, "seebeck_coefficient_with_scattering_by_density_of_states_microvolt_per_K": {"300 K": [613, 415, 217, 32], "600 K": [662, 464, 264, 63], "900 K": [695, 496, 298, 101]}, "seebeck_coefficient_by_axis_microvolt_per_K": {"a": {"300 K": [619, 420, 222, 49], "600 K": [687, 488, 291, 119], "900 K": [751, 552, 356, 182]}, "c": {"300 K": [null, null, null, null], "600 K": [null, null, null, null], "900 K": [null, null, null, null]}}, "conductivity_over_relaxation_time_1e18_per_ohm_m_s": {"300 K": [0.017, 0.17, 1.7, 15], "600 K": [0.015, 0.15, 1.5, 14], "900 K": [0.014, 0.14, 1.4, 12]}, "conductivity_over_relaxation_time_by_axis_1e18_per_ohm_m_s": {"a": {"300 K": [0.025, 0.25, 2.5, 22], "600 K": [0.023, 0.23, 2.3, 20], "900 K": [0.021, 0.21, 2.0, 19]}, "c": {"300 K": [null, null, null, null], "600 K": [null, null, null, null], "900 K": [null, null, null, null]}}, "fermi_level_below_the_valence_band_top_eV": {"300 K": [-0.13, -0.07, -0.01, 0.13], "600 K": [-0.31, -0.19, -0.06, 0.11], "900 K": [-0.51, -0.33, -0.14, 0.07]}, "conductivity_mass_in_electron_masses": {"300 K": [1.7, 1.7, 1.7, 1.9], "600 K": [1.8, 1.8, 1.8, 2.1], "900 K": [2.0, 2.0, 2.1, 2.3]}, "seebeck_mass_in_electron_masses": {"300 K": [2.6, 2.6, 2.5, 1.7], "600 K": [2.2, 2.2, 2.2, 2.2], "900 K": [2.4, 2.4, 2.5, 2.7]}, "highest_power_factor_over_relaxation_time_1e10_W_per_m_K2_s": {"300 K": 8.8, "600 K": 19, "900 K": 41}, "doping_at_that_power_factor_per_cm3": {"300 K": 2e+20, "600 K": 1e+21, "900 K": 1e+21}, "seebeck_coefficient_at_that_power_factor_microvolt_per_K": {"300 K": 170, "600 K": 119, "900 K": 182}, "gap_of_these_bands_eV": 5.22}, "structure": {"origin_choice": 2, "cell": {"a": 4.044, "c": 12.876}, "sites": [["Sr", "2c", 0.25, 0.25, 0.104], ["Sr", "2c", 0.25, 0.25, 0.378], ["Sc", "2c", 0.25, 0.25, 0.7626], ["O", "2c", 0.25, 0.25, 0.9175], ["O", "4f", 0.75, 0.25, 0.2613], ["F", "2c", 0.25, 0.25, 0.5691]], "relaxed_in": "r²SCAN", "starting_structure": "a calculated one, made by putting other elements into a structure from the Materials Project or the Crystallography Open Database and relaxing it with the learned potential PET-OMat"}, "ground_state": {"method": "r²SCAN", "program": "dft", "energy_above_hull_meV_per_atom": 18, "magnetic_order": "none"}, "notes_on_the_results": {"notes": ["The bands are r²SCAN's, corrected by a fit to HSE06's own levels at 58 k-points. Near the edges the fit misses a point that is left out of it by about 6 meV, on average.", "The bands have a gap of 5.22 eV, against a gap of 4.29 eV in r²SCAN with spin–orbit coupling.", "The sums count the calculated bands' states within 1.2 eV of the band edges, with BoltzTraP2's limit on the Fermi function's argument (fd._FD_XMAX) set to 60. For the second set, our script finds the mean squared velocity at each energy in bins of 0.005 meV, on up to eight randomly shifted k-meshes.", "BoltzTraP2 interpolated the bands from 189 k-points that symmetry leaves distinct, and misses further points near the edges by about 1 meV. The crystal's lattice planes lie up to 12.9 Å apart, so each k-point near a band edge was put on a line of 12 across the zone, at right angles to those planes. As a check, the sums were repeated with lines of half as many, and with a Fourier series that is smoother from one line to the next, each time with other random shifts. That changes the given tables of Seebeck coefficients and conductivities by 4% or less, with a coefficient's size taken as at least 86 μV/K and at most 500. Any that it changes by over 5%, or doesn't give, is null, as is an axis's coefficient wherever its conductivity is. So is any mass or power factor that rests on one, or itself changes by over 10%, or whose best doping isn't settled. The values along an axis are null wherever it conducts under 2% as well as the best, since the fit's errors of a few meV can exceed the bands' own dispersion along it.", "The values without an axis are for grains of all orientations side by side. It can conduct under 5% as well along c as it does at best, so the coefficient there is of little use.", "The highest power factor is sought among the dopings of 10¹⁷ to 10²¹ per cm³ that give the coefficient the carriers' own sign, and leave the Fermi level within 0.5 eV of the gap. At 600 and 900 K it is still rising at one of those limits."]}, "run_times": {"this_property": ["r²SCAN+SOC single point with band energies, 6 runs (14 atoms, 50 k-points): from 6 s (bands at 4 k-points) to 21 s (bands at 78 k-points) on 16 vCPUs (AMD EPYC), summing to 72 s.", "Gaussian-process model of a hybrid's correction to the bands, 4 runs: 1 to 2 s each on 4 vCPUs (AMD EPYC), summing to 5 s.", "HSE06+SOC single point with band energies, 3 runs (14 atoms, 16 k-points, light settings): from 63 s (bands at 16 k-points) to 89 s (bands at 20 k-points) on 16 vCPUs (AMD EPYC), summing to 3.7 min.", "r²SCAN+SOC single point with band energies (14 atoms, 50 k-points, bands at 116 k-points): 58 s on 16 vCPUs (Intel Xeon).", "BoltzTraP2, band interpolation and Boltzmann transport, 3 runs (14 atoms, 14 bands): from 43 s (117 irreducible k-points) to 47 s (189 irreducible k-points) on 4 vCPUs (Intel Xeon), summing to 2.2 min.", "Together these used 1.7 vCPU-hours."]}}